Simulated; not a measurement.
{"formula": "MoSBr", "space_group": "F-43m", "property": "orbital make-up of the electronic states", "method": {"name": "r²SCAN, with Löwdin's projections of the states", "program": "our DFT code", "known_error": "In our tests on 61 crystals, our DFT code and VASP agreed within 0.05 eV on a centre and 1 point on a share nine times in ten, but another choice of orbitals often changes a share by 10 to 60% of itself, and typically moves a centre by 0.1 eV, or by 0.3 for an early metal's d and 0.7 for a metal's p."}, "notes": ["Our DFT code projects the states on free atoms' orbitals, made orthogonal by Löwdin's method, and our own script averages over energy, so counts and shares are approximate.", "A shell's centre is the mean energy of the middle 80% of its filled states, over all its element's atoms, and its marks are the means around their 10% and 90% points. Its count includes its share of the bonds, so a formally empty shell has one too.", "Energies are from the valence-band top, and states are counted down to −17 eV. A shell may have gaps between its marks, so its centre is a mean and needn't be a level. Weight in a distant band can pull a mark far out, and the centre too.", "The shares of the highest filled and the lowest empty state are means over any states that are degenerate with them. Those within 0.3 eV can differ, since a flatter band nearby can outweigh that state.", "The rest of the states lies in shells that aren't named, such as most elements' outer s, or in no orbital, as between the atoms. Most metals' empty p shells aren't projected on, so their neighbours' counts and shares take in part of that weight.", "These states are calculated without spin–orbit coupling, which would split Br 4p."], "values": {"filled_shells": {"Mo 4d": {"electrons_per_atom": 5.1, "centre_eV": -2.68, "lower_mark_eV": null, "upper_mark_eV": -0.1}, "S 3p": {"electrons_per_atom": 4.2, "centre_eV": -3.76, "lower_mark_eV": -5.6, "upper_mark_eV": -1.7}, "Br 4p": {"electrons_per_atom": 5.3, "centre_eV": -3.76, "lower_mark_eV": -5.6, "upper_mark_eV": -2.1}}, "shares_within_0.3_eV_of_the_valence_band_top_percent": {"Mo 4d": 80, "S 3p": 12, "Br 4p": 4, "the rest": 4}, "shares_within_0.3_eV_of_the_conduction_band_bottom_percent": {"Mo 4d": 79, "Br 4p": 7, "S 3p": 6, "the rest": 8}, "shares_of_the_highest_filled_state_percent": {"Mo 4d": 77, "S 3p": 14, "Br 4p": 3, "the rest": 5}, "shares_of_the_lowest_empty_state_percent": {"Mo 4d": 83, "S 3p": 4, "Br 4p": 3, "the rest": 9}}, "structure": {"cell": {"a": 10.027}, "sites": [["Mo", "16e", 0.0976, 0.0976, 0.0976], ["S", "16e", 0.8689, 0.8689, 0.8689], ["Br", "16e", 0.3718, 0.3718, 0.3718]], "relaxed_in": "r²SCAN", "starting_structure": "a calculated one from the Materials Project"}, "ground_state": {"method": "r²SCAN", "program": "our DFT code", "energy_above_hull_meV_per_atom": 0, "magnetic_order": "none"}, "notes_on_the_results": {"notes": ["Part of Mo 4d lies far down, among the s bands, which pull its lower mark down to −7.2 eV, so that isn't given as a value.", "The remaining notes are on the crystal's structure and ground state.", "At its size, the gap in r²SCAN is typically 20 to 40% too narrow, by our tests, and can be under half the real one."]}, "run_times": {"this_property": ["Our DFT code, r²SCAN single point with density of states (12 atoms, 5×5×5 k-mesh, 10×10×10 k-mesh for the density of states): 8 s on 16 vCPUs (AMD EPYC)."]}}